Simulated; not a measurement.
{"formula": "BaAu2As2", "space_group": "C2/m", "property": "orbital make-up of the electronic states", "method": {"name": "r²SCAN, with Löwdin's projections of the states", "program": "our DFT code", "known_error": "In our tests on 61 crystals, our DFT code and VASP agreed within 0.05 eV on a centre and 1 point on a share nine times in ten, but another choice of orbitals often changes a share by 10 to 60% of itself, and typically moves a centre by 0.1 eV, or by 0.3 for an early metal's d and 0.7 for a metal's p."}, "notes": ["Our DFT code projects the states on free atoms' orbitals, made orthogonal by Löwdin's method, and our own script averages over energy, so counts and shares are approximate.", "A shell's centre is the mean energy of the middle 80% of its filled states, over all its element's atoms, and its marks are the means around their 10% and 90% points. Its count includes its share of the bonds, so a formally empty shell has one too.", "Energies are from the Fermi level, and states are counted down to −12 eV, or −17 for Ba 5p, As 4s and As 4p. A shell may have gaps between its marks, so its centre is a mean and needn't be a level. Weight in a distant band can pull a mark far out, and the centre too.", "Densities of states are of both spins, and are converged to about 5%, except beside narrow peaks and in dips. Those at the Fermi level are averaged over about 0.1 eV, so beside a steep edge they take in its tail.", "The rest of the states lies in shells that aren't named, such as most elements' outer s, or in no orbital, as between the atoms. Most metals' empty p shells aren't projected on, so their neighbours' counts and shares take in part of that weight.", "The empty d shell of Ba is projected on for the shares, and not for the counts.", "The d shell of Ba is wide enough to take in part of the neighbours' states, so its weight at the Fermi level can be too high.", "These states are calculated without spin–orbit coupling, which would split Au 5d and Ba 5p."], "caution": "The crystal's structure or ground state is in some doubt; see the notes after the results.", "structure": {"cell": {"a": 6.794, "b": 6.753, "c": 10.809, "beta": 100.22}, "sites": [["Ba", "4i", 0.1708, 0, 0.2534], ["Au", "4e", 0.25, 0.25, 0], ["Au", "4i", 0.2695, 0, 0.6079], ["As", "4h", 0, 0.2604, 0.5], ["As", "4i", 0.3544, 0, 0.8528]], "relaxed_in": "r²SCAN", "starting_structure": "a calculated one from the Alexandria database"}, "values": {"filled_shells": {"Ba 5p": {"electrons_per_atom": 6.0, "centre_eV": -13.68, "lower_mark_eV": -13.9, "upper_mark_eV": -12.9}, "Au 5d": {"electrons_per_atom": 9.6, "centre_eV": -4.58, "lower_mark_eV": -5.9, "upper_mark_eV": -2.9}, "As 4s": {"electrons_per_atom": 1.8, "centre_eV": -10.85, "lower_mark_eV": -12.4, "upper_mark_eV": -4.5}, "As 4p": {"electrons_per_atom": 4.0, "centre_eV": -3.1, "lower_mark_eV": -6.3, "upper_mark_eV": -0.5}}, "states_at_the_fermi_level_per_eV_per_atom": 0.41, "mean_states_per_eV_per_atom_in_ranges_from_the_fermi_level": {"−1.5 to 0 eV": 0.45, "−0.3 to 0 eV": 0.52, "0 to 0.3 eV": 0.31, "0 to 1.5 eV": 0.24}, "shares_at_the_fermi_level_percent": {"As 4p": 61, "Au 5d": 16, "Ba 5d": 9, "As 4s": 4, "the rest": 10}, "states_at_the_fermi_level_per_eV_per_atom_of_its_element": {"Ba 5d": 0.19, "Au 5d": 0.16, "As 4s": 0.039, "As 4p": 0.63}}, "ground_state": {"method": "r²SCAN", "program": "our DFT code", "energy_above_hull_meV_per_atom": 74, "magnetic_order": "none"}, "notes_on_the_results": {"notes": ["Within 1.5 eV of the Fermi level the density of states, per eV and atom and averaged over about 0.1 eV, is highest (0.66) at the lower end of that range. Within 1.5 eV of the Fermi level it is lowest (0.18) at +1.25 eV.", "The remaining notes are on the crystal's structure and ground state.", "Another structure of this formula, one built by analogy in space group P2_1/m, lies 19 meV per atom below the crystal."]}, "run_times": {"this_property": ["Our DFT code, r²SCAN single point with density of states, 2 runs (10 atoms, 256 k-points, 1,372-point k-mesh for the density of states): 51 to 64 s each on 16 vCPUs (Intel Xeon).", "Of these, the runs added for the analysis of the shells (methods run: r²SCAN) used 17 vCPU-minutes.", "Of these, the runs added for the analysis of the Fermi level (methods run: r²SCAN) used 14 vCPU-minutes.", "A calculation may also rest on runs that weren't added for it."]}}